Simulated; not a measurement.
{"formula": "ZnInPS", "space_group": "R3m", "property": "lattice thermal conductivity", "of": {"temperature_K": 600}, "method": {"name": "the phonons' Boltzmann equation with three-phonon, four-phonon and isotope scattering, and wave-like tunnelling between branches, on forces from r²SCAN", "program": "The DFT code, phono3py 4.13 and FourPhonon 1.3, with our own scripts for the force constants", "known_error": "In our test of r²SCAN near 300 K on 7 crystals with such strongly damped phonons, it was typically a factor of 1.4 from the measured value, and mostly too low."}, "notes": ["The crystal is taken as perfectly ordered, and any mixing of its elements on one kind of site, as in a solid solution, would usually lower the conductivity, and greatly if their masses differ widely.", "The conductivity is a mean over directions, for the perfect lattice as it is at 0 K, whether or not that survives to this temperature.", "The force constants were fitted to the forces in 150 randomly displaced supercells, with Born charges found by perturbation theory with r²SCAN.", "The strongest bonds set the cubic forces' share, which says little of a loosely held atom.", "The carriers' medians are weighted by the heat that each mode carries, and that of the free path needn't be the product of the other two. These medians follow whichever modes still carry the heat, so more scattering can raise them.", "Branches are counted from the lowest at each wavevector.", "The phonons' mesh has 3,249 wavevectors, and a listed mode's share of the heat is that of all its equivalent wavevectors together. The modes nearest Γ also stand for the longer waves that the mesh misses, so their shares, and those of the lowest frequencies, depend on the mesh. The four-phonon rates are sampled at random, so the lifetime and share of a mode that is scattered mostly that way can be far off.", "Tunnelling between branches is in the conductivity, and is left out of the shares of the heat and of the medians.", "The grains' walls are taken to scatter every phonon. The values by axis within one grain have the bulk crystal's tunnelling.", "Wavevectors q are in the reciprocal axes of the conventional cell.", "The remaining notes are on the crystal's structure and ground state.", "The gap in r²SCAN is typically 20 to 30% too narrow, by our tests."], "caution": "Some of these results are doubtful; see the notes after them.", "structure": {"cell": {"a": 4.033, "c": 19.538}, "sites": [["Zn", "3a", 0, 0, 0], ["In", "3a", 0, 0, 0.4977], ["P", "3a", 0, 0, 0.1196], ["S", "3a", 0, 0, 0.6279]], "relaxed_in": "r²SCAN", "starting_structure": "a calculated one from the Alexandria database"}, "values": {"conductivity_W_per_m_K": 5.7, "conductivity_by_axis_W_per_m_K": {"a": 5.3, "b": 5.3, "c": 6.3}, "isotopically_pure_conductivity_W_per_m_K": 5.7, "conductivity_in_100_nm_grains_W_per_m_K": 3.1, "conductivity_by_axis_within_one_100_nm_grain_W_per_m_K": {"a": 3.2, "b": 3.2, "c": 2.9}, "frequency_below_which_heat_is_carried_in_100_nm_grains_cm-1": {"50%": 56, "90%": 101}, "percent_of_heat_by_the_lowest_three_branches_in_100_nm_grains": 76, "lattice_thermal_diffusivity_mm2_per_s": 3.2, "isochoric_heat_capacity_MJ_per_m3_K": 1.76, "heat_carriers": {"median_free_path_nm": 73, "median_speed_km_per_s": 2.5, "median_lifetime_ps": 26, "percent_of_heat_capacity_that_carries_half_the_heat": 0.76}, "frequency_below_which_heat_is_carried_cm-1": {"50%": 41, "90%": 89}, "percent_of_heat_by_frequency_cm-1": {"0 to 20": 14, "20 to 40": 34, "40 to 60": 25, "60 to 80": 14, "80 to 100": 7, "100 to 120": 3, "over 120": 3}, "percent_of_heat_by_branch": {"1": 35, "2": 30, "3": 20, "4": 4, "5": 9, "6": 1, "7 to 12": 1}, "modes_that_carry_the_most_heat": [{"branch": 3, "at": "q = (0, 0, 1/3)", "equivalent_wavevectors": 2, "frequency_cm-1": 32, "speed_km_per_s": 5.5, "lifetime_ps": 150, "percent_of_heat": 4.7}, {"branch": 3, "at": "q = (1/19, 0, 1/3)", "equivalent_wavevectors": 6, "frequency_cm-1": 36, "speed_km_per_s": 4.8, "lifetime_ps": 81, "percent_of_heat": 4.5}, {"branch": 1, "at": "q = (1/19, 0, 0)", "equivalent_wavevectors": 6, "frequency_cm-1": 13, "speed_km_per_s": 2.6, "lifetime_ps": 250, "percent_of_heat": 4.3}, {"branch": 2, "at": "q = (1/19, 0, 0)", "equivalent_wavevectors": 6, "frequency_cm-1": 14, "speed_km_per_s": 2.8, "lifetime_ps": 160, "percent_of_heat": 3.1}, {"branch": 3, "at": "q = (0, 1/19, 1/3)", "equivalent_wavevectors": 6, "frequency_cm-1": 38, "speed_km_per_s": 4.9, "lifetime_ps": 39, "percent_of_heat": 2.3}, {"branch": 3, "at": "q = (1/19, 0, 0)", "equivalent_wavevectors": 6, "frequency_cm-1": 26, "speed_km_per_s": 5.2, "lifetime_ps": 34, "percent_of_heat": 2.2}, {"branch": 1, "at": "q = (0, 1/19, 1/3)", "equivalent_wavevectors": 6, "frequency_cm-1": 17, "speed_km_per_s": 2.1, "lifetime_ps": 200, "percent_of_heat": 2.2}, {"branch": 1, "at": "q = (1/19, 0, 1/3)", "equivalent_wavevectors": 6, "frequency_cm-1": 21, "speed_km_per_s": 2.8, "lifetime_ps": 110, "percent_of_heat": 2.2}], "heat_capacity_weighted_anharmonic_linewidth_percent_of_frequency": 4.6, "cubic_forces_at_classical_thermal_displacements_percent_of_harmonic": 27, "four_phonon_percent_of_heat_carrying_phonons_scattering": 25, "tunnelling_percent_of_conductivity": 2}, "ground_state": {"method": "r²SCAN", "program": "dft", "energy_above_hull_meV_per_atom": 67, "magnetic_order": "none"}, "notes_on_the_results": {"notes": ["The conductivity would be 37% higher without four-phonon scattering, and unchanged in the relaxation-time approximation.", "Our own correction for the longest sound waves, which phono3py's mesh samples poorly, gives 13% of the conductivity.", "Tunnelling isn't calculated again for the mean values without four-phonon scattering, with one isotope of each element and in grains, but is held at 0.11 W/(m K).", "By the fitted force constants, the lowest optical mode at Γ is 61 cm⁻¹, moving the atoms mostly perpendicular to c, with 47% of its kinetic energy on Zn, 33% on In and 13% on S; and the lowest mode of the waves that double the cell, at q = (0, 0, 3/2), is 43 cm⁻¹, moving the atoms mostly perpendicular to c, with 70% of its kinetic energy on In, 17% on P and 10% on Zn.", "At 600 K its phonons are strongly damped. Heat then also shifts their frequencies, which is left out, and can change the value by a third or more.", "A separate calculation of its harmonic spectrum, by frozen waves, found no imaginary mode at its own wavevectors."]}, "run_times": {"this_property": ["Drawing of randomly displaced supercells: 1 s on 4 vCPUs (AMD EPYC).", "r²SCAN single point, 20 runs: from 7 s (32 atoms, 12 k-points) to 35 s (32 atoms, 24 k-points) on 16 vCPUs (AMD EPYC), summing to 3.9 min.", "r²SCAN single point, 134 runs: from 5 s (16 atoms, 2×2×2 k-mesh) to 23 s (28 atoms, 12 k-points) on 4 vCPUs (AMD EPYC), summing to 31 min.", "r²SCAN DFPT permittivity and Born charges with their ground state (4 atoms, 256 k-points, 864-point k-mesh for the density and further k-points of its own for the field's response): 45 s on 4 vCPUs (AMD EPYC).", "phono3py and FourPhonon, phonon Boltzmann transport with three-phonon scattering and randomly sampled four-phonon processes, after a fit of force constants to given forces (4 atoms, 3,249 three-phonon q-points): 2.4 min on 16 vCPUs (Intel Xeon).", "Together these used 3.8 vCPU-hours."]}}